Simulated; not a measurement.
{"material": "amorphous Al₀.₇Sc₀.₃O₁.₂₉N₀.₁₄ on GaN", "family": "amorphous insulators on GaN and silicon carbide", "design": {"channel": "GaN", "host": "Al", "guest": "Sc", "share": 0.3, "nitrogen": 0.1}, "what": "one cell of amorphous Al₀.₇Sc₀.₃O₁.₂₉N₀.₁₄", "formula": "Al34Sc15N7O63", "method": "Quenched from the melt with the learned potential PET-MAD, which also gave the vibrations, and relaxed with its cell in r²SCAN (our DFT code). The gap with vibrations is from one snapshot, so its difference from the gap at rest is noisy. A gap is at Γ. It passes over one filled level for every 20 anions, and up to as many empty ones that are spread over fewer than ten atoms. Our DFT code is version 0.2.0, and VASP is version 6.6.1, in our patched build r10. PET-MAD gives forces in two ways, as the gradient of its energy and by a quicker direct prediction, which needn't agree with it. This cell was quenched with the gradient, and the glasses in the method's own check against measurements with the direct forces. The optical permittivity is from r²SCAN in VASP.", "check_against_measurements": {"summary": "Barriers for holes were compared with 18 photoemission values from three groups, mostly of simple oxides on GaN. A change of insulator within one group's values was 0.63 eV off, against 1.03 eV for predicting no change, but among the metal oxides alone it was hardly better than predicting no change. Barriers for electrons failed the same check (1.6 eV off, no better than no change), and oxynitrides, the interface's own dipole and the other properties are unchecked.", "properties": {"barrier for holes": {"bar": "missed, with an error in a change of 0.63 eV, where 0.5 was allowed and predicting no change gives 1.03", "least_change_taken_as_resolved": "0.65 eV"}}, "failed": {"barrier for electrons": "an error in a change of 1.63 eV, against a bar of 0.50 and 1.60 for predicting no change"}}, "known_limit": "Against 12 measured cases on GaN and SiC, ten of this method's conduction edges were within about 0.8 eV, as often high as low. MgO's was about 3 eV too low, and that of an oxide of Al and Ti 1.5 eV too high. So a change in the barrier for electrons between insulators was no better than predicting none.", "caveats": ["By our own rule, a cell is partly crystallised if its cations' strongest Bragg peak is over half a perfect crystal's. Glassy ones have 0.15 to 0.4 of it, and some lie between.", "The hybrid's gaps of these glasses can miss those of real films by about 2 eV either way. Silica's is 9.9 eV against a measured 8.9 (Afanas'ev and Stesmans, 2000), and MgO's barriers on GaN are 2.3 eV for holes and 0.1 for electrons, against a measured 1.2 and 2.8 (Supardan and colleagues, 2019)."], "quench_ps": 13.8, "partly_crystallised": false, "density_g_cm3": 3.228, "optical_permittivity_zz": 3.374, "gap_ev": {"r2scan": 4.192, "hse06": 5.245, "dielectric_dependent_pbe0": 6.421, "dielectric_dependent_pbe0_with_vibrations": 6.089}, "cations": {"Al": {"anions_around": 4.353, "median_bond_angstrom": 1.815}, "Sc": {"anions_around": 5.733, "median_bond_angstrom": 2.123}}, "largest_force_left_ev_angstrom": 0.018, "structure_from_learned_potential": {"lattice_angstrom": [[11.199, 0.0, 0.0], [0.0, 11.199, 0.0], [0.0, 0.0, 11.199]], "sites_fractional": [["Al", 0.4936, 0.2183, 0.8152], ["N", 0.3509, 0.631, 0.8284], ["Al", 0.2011, 0.6375, 0.2011], ["O", 0.91, 0.1704, 0.7724], ["O", 0.4942, 0.9077, 0.4639], ["O", 0.2705, 0.0073, 0.0199], ["O", 0.8166, 0.5873, 0.0573], ["Al", 0.8222, 0.3174, 0.1048], ["O", 0.2015, 0.5559, 0.6625], ["Al", 0.4108, 0.6144, 0.9858], ["O", 0.7529, 0.7933, 0.4256], ["Sc", 0.8043, 0.3821, 0.5308], ["O", 0.9159, 0.6899, 0.7475], ["N", 0.6144, 0.9352, 0.1062], ["Sc", 0.1024, 0.0033, 0.9254], ["O", 0.4617, 0.4568, 0.0103], ["O", 0.1734, 0.3467, 0.178], ["O", 0.5631, 0.6633, 0.0243], ["O", 0.0653, 0.4335, 0.3942], ["O", 0.7, 0.959, 0.8292], ["O", 0.2995, 0.3029, 0.3858], ["O", 0.1821, 0.84, 0.8319], ["O", 0.339, 0.1919, 0.8581], ["O", 0.5471, 0.1094, 0.7148], ["O", 0.531, 0.5541, 0.6845], ["Al", 0.6534, 0.9032, 0.4943], ["Sc", 0.3075, 0.9065, 0.1685], ["O", 0.0644, 0.1814, 0.3017], ["Al", 0.8216, 0.8913, 0.3209], ["Al", 0.5272, 0.7997, 0.0966], ["Sc", 0.9908, 0.5556, 0.0213], ["Sc", 0.2665, 0.1939, 0.2556], ["Sc", 0.8544, 0.9858, 0.7218], ["O", 0.4559, 0.3311, 0.7075], ["Sc", 0.3767, 0.2736, 0.5541], ["O", 0.7588, 0.21, 0.4573], ["Al", 0.6415, 0.1688, 0.5897], ["Al", 0.0198, 0.9223, 0.5104], ["O", 0.338, 0.7044, 0.5612], ["O", 0.6941, 0.9868, 0.3444], ["O", 0.8132, 0.1789, 0.0194], ["Al", 0.6132, 0.4758, 0.2565], ["Al", 0.0304, 0.1866, 0.6641], ["O", 0.7144, 0.5132, 0.8144], ["Al", 0.5733, 0.9482, 0.7299], ["O", 0.0826, 0.1923, 0.939], ["N", 0.039, 0.5991, 0.1982], ["O", 0.2151, 0.0195, 0.2713], ["Al", 0.9042, 0.7069, 0.585], ["O", 0.3726, 0.4609, 0.5253], ["Al", 0.0162, 0.8079, 0.1364], ["O", 0.6815, 0.4008, 0.1233], ["O", 0.4378, 0.7923, 0.2314], ["O", 0.9683, 0.9179, 0.8386], ["Al", 0.1923, 0.2478, 0.8294], ["Al", 0.8339, 0.5568, 0.7282], ["Al", 0.4353, 0.0525, 0.4378], ["Al", 0.3705, 0.1175, 0.9916], ["Al", 0.8254, 0.6409, 0.203], ["Al", 0.7191, 0.636, 0.414], ["N", 0.0381, 0.6512, 0.5046], ["O", 0.2165, 0.3986, 0.8913], ["Al", 0.2118, 0.5435, 0.8238], ["Al", 0.5875, 0.033, 0.2336], ["Al", 0.6331, 0.2508, 0.3661], ["O", 0.4641, 0.4354, 0.2588], ["O", 0.5649, 0.653, 0.4624], ["O", 0.6692, 0.6225, 0.2531], ["O", 0.1712, 0.7933, 0.1891], ["O", 0.6216, 0.192, 0.2167], ["O", 0.9672, 0.2799, 0.5379], ["O", 0.1568, 0.8623, 0.5658], ["N", 0.9617, 0.9661, 0.3616], ["O", 0.1474, 0.2986, 0.6828], ["O", 0.2782, 0.581, 0.0758], ["O", 0.9932, 0.063, 0.5757], ["O", 0.153, 0.0885, 0.7549], ["O", 0.895, 0.3243, 0.2386], ["Sc", 0.4257, 0.7388, 0.4025], ["Al", 0.6162, 0.6637, 0.6152], ["O", 0.9137, 0.3782, 0.9853], ["Sc", 0.2886, 0.4015, 0.0559], ["Sc", 0.5407, 0.2967, 0.064], ["Sc", 0.6885, 0.04, 0.9841], ["O", 0.6855, 0.3194, 0.6459], ["O", 0.9247, 0.4476, 0.6688], ["Sc", 0.6673, 0.5266, 0.9832], ["Sc", 0.2608, 0.9749, 0.6707], ["O", 0.3189, 0.0847, 0.5426], ["O", 0.3669, 0.2339, 0.1001], ["O", 0.4324, 0.0493, 0.2764], ["O", 0.6163, 0.8181, 0.6416], ["O", 0.7064, 0.0194, 0.5931], ["O", 0.8552, 0.5794, 0.3488], ["O", 0.5966, 0.326, 0.8836], ["O", 0.2868, 0.5993, 0.3312], ["O", 0.5259, 0.1292, 0.964], ["Al", 0.3351, 0.7966, 0.8551], ["Al", 0.0117, 0.5785, 0.36], ["O", 0.4141, 0.9072, 0.7667], ["O", 0.9025, 0.861, 0.5932], ["Sc", 0.9225, 0.1492, 0.4244], ["N", 0.5244, 0.1886, 0.4721], ["Al", 0.9299, 0.2334, 0.9176], ["O", 0.6723, 0.4057, 0.383], ["Al", 0.1796, 0.7004, 0.5662], ["Al", 0.0257, 0.7608, 0.8496], ["Al", 0.0466, 0.3383, 0.2692], ["Al", 0.0621, 0.0284, 0.2483], ["N", 0.7674, 0.6032, 0.5785], ["O", 0.0804, 0.6025, 0.8716], ["O", 0.989, 0.7451, 0.0006], ["O", 0.3885, 0.7955, 0.0059], ["Al", 0.5951, 0.4143, 0.7422], ["Sc", 0.075, 0.4373, 0.5787], ["O", 0.8688, 0.7939, 0.2071], ["Al", 0.3744, 0.5696, 0.648], ["Al", 0.3505, 0.4557, 0.3685], ["O", 0.029, 0.9686, 0.106]]}, "structure_after_r2scan": {"lattice_angstrom": [[11.056, -0.105, -0.016], [-0.105, 11.055, -0.111], [-0.016, -0.111, 11.355]], "sites_fractional": [["Al", 0.5005, 0.2135, 0.8084], ["N", 0.3499, 0.6249, 0.8356], ["Al", 0.2123, 0.6501, 0.21], ["O", 0.9087, 0.1638, 0.7635], ["O", 0.5032, 0.9109, 0.468], ["O", 0.2716, 0.0019, 0.0144], ["O", 0.8145, 0.5863, 0.0571], ["Al", 0.8273, 0.3376, 0.0782], ["O", 0.1972, 0.5568, 0.6688], ["Al", 0.4089, 0.6138, 0.9914], ["O", 0.7443, 0.79, 0.419], ["Sc", 0.8111, 0.3873, 0.53], ["O", 0.9236, 0.6875, 0.7455], ["N", 0.6028, 0.9434, 0.1083], ["Sc", 0.0947, 0.0015, 0.9373], ["O", 0.4666, 0.4562, 0.0231], ["O", 0.1882, 0.3309, 0.1906], ["O", 0.5644, 0.6677, 0.0242], ["O", 0.0471, 0.428, 0.3863], ["O", 0.7011, 0.9558, 0.8284], ["O", 0.2791, 0.305, 0.4048], ["O", 0.1801, 0.8332, 0.8296], ["O", 0.3438, 0.1838, 0.8508], ["O", 0.5555, 0.1021, 0.7063], ["O", 0.5316, 0.559, 0.6869], ["Al", 0.6634, 0.9066, 0.4968], ["Sc", 0.3111, 0.9249, 0.175], ["O", 0.9914, 0.1833, 0.2898], ["Al", 0.8222, 0.8852, 0.3187], ["Al", 0.5224, 0.7997, 0.1045], ["Sc", 0.9926, 0.5515, 0.0342], ["Sc", 0.3088, 0.2068, 0.261], ["Sc", 0.8589, 0.9775, 0.7189], ["O", 0.4596, 0.328, 0.7068], ["Sc", 0.3617, 0.2725, 0.5658], ["O", 0.7527, 0.2279, 0.4478], ["Al", 0.6453, 0.1737, 0.5854], ["Al", 0.0235, 0.9115, 0.5073], ["O", 0.3412, 0.7072, 0.5707], ["O", 0.7067, 0.995, 0.3413], ["O", 0.8106, 0.1855, 0.0141], ["Al", 0.6001, 0.4741, 0.248], ["Al", 0.0341, 0.1811, 0.6601], ["O", 0.7136, 0.5222, 0.8115], ["Al", 0.5686, 0.9417, 0.7391], ["O", 0.076, 0.1941, 0.9371], ["N", 0.0464, 0.6254, 0.2051], ["O", 0.207, 0.0601, 0.2571], ["Al", 0.9095, 0.6961, 0.5855], ["O", 0.3646, 0.4623, 0.5371], ["Al", 0.0211, 0.8002, 0.1495], ["O", 0.6822, 0.4016, 0.1214], ["O", 0.4344, 0.7941, 0.2379], ["O", 0.9643, 0.9132, 0.8446], ["Al", 0.1941, 0.2406, 0.8284], ["Al", 0.8433, 0.5496, 0.7338], ["Al", 0.4362, 0.052, 0.45], ["Al", 0.3769, 0.1086, 0.9801], ["Al", 0.808, 0.6453, 0.1994], ["Al", 0.7122, 0.6244, 0.4114], ["N", 0.0418, 0.6415, 0.5028], ["O", 0.2212, 0.3916, 0.895], ["Al", 0.2067, 0.5357, 0.8272], ["Al", 0.5904, 0.0377, 0.2402], ["Al", 0.621, 0.2664, 0.3682], ["O", 0.4533, 0.4144, 0.2711], ["O", 0.5612, 0.6485, 0.4672], ["O", 0.6532, 0.6238, 0.2492], ["O", 0.183, 0.8089, 0.2048], ["O", 0.6113, 0.199, 0.2224], ["O", 0.9673, 0.2687, 0.5386], ["O", 0.1589, 0.8566, 0.5682], ["N", 0.9698, 0.9516, 0.3609], ["O", 0.1586, 0.2928, 0.6788], ["O", 0.2791, 0.5775, 0.0859], ["O", 0.0012, 0.0516, 0.577], ["O", 0.1497, 0.0854, 0.7595], ["O", 0.941, 0.3912, 0.1663], ["Sc", 0.4267, 0.7406, 0.4087], ["Al", 0.6216, 0.6645, 0.6152], ["O", 0.8942, 0.3869, 0.9425], ["Sc", 0.2906, 0.3955, 0.0609], ["Sc", 0.5494, 0.289, 0.054], ["Sc", 0.6953, 0.032, 0.9854], ["O", 0.6905, 0.3237, 0.6455], ["O", 0.9342, 0.4462, 0.6638], ["Sc", 0.6629, 0.527, 0.9777], ["Sc", 0.2569, 0.9682, 0.6811], ["O", 0.3187, 0.0765, 0.5529], ["O", 0.3779, 0.2269, 0.0894], ["O", 0.4316, 0.0477, 0.2894], ["O", 0.625, 0.8243, 0.6406], ["O", 0.7335, 0.0345, 0.5753], ["O", 0.8499, 0.5858, 0.3389], ["O", 0.5973, 0.332, 0.8804], ["O", 0.2918, 0.6006, 0.3393], ["O", 0.5349, 0.1236, 0.9497], ["Al", 0.3315, 0.7923, 0.864], ["Al", 0.0076, 0.5793, 0.3544], ["O", 0.4146, 0.9028, 0.7781], ["O", 0.9011, 0.8515, 0.5879], ["Sc", 0.8993, 0.1267, 0.4391], ["N", 0.5186, 0.1964, 0.4759], ["Al", 0.9243, 0.2349, 0.9025], ["O", 0.6682, 0.4238, 0.379], ["Al", 0.1809, 0.6955, 0.5721], ["Al", 0.0273, 0.7541, 0.856], ["Al", 0.0456, 0.3309, 0.2605], ["Al", 0.0504, 0.0405, 0.2465], ["N", 0.77, 0.5954, 0.577], ["O", 0.0737, 0.5897, 0.8783], ["O", 0.0031, 0.7442, 0.0074], ["O", 0.3833, 0.7912, 0.0132], ["Al", 0.5971, 0.4185, 0.7391], ["Sc", 0.0821, 0.4299, 0.568], ["O", 0.8576, 0.7967, 0.1962], ["Al", 0.3732, 0.5743, 0.6587], ["Al", 0.3445, 0.4549, 0.3827], ["O", 0.0264, 0.9661, 0.1094]]}, "run_times": ["r²SCAN and HSE06 on the channel's crystal in our DFT code (4 atoms): 11 s on 16 vCPUs (Intel Xeon).", "melt and quench of the insulator on the channel with PET-MAD, 10 runs (298 atoms): 1,016 to 2,719 s each on 16 vCPUs (AMD EPYC, Intel Xeon).", "r²SCAN relaxation of the stack in our DFT code, 10 runs (388 atoms): 263 to 767 s each on 16 vCPUs (AMD EPYC, Intel Xeon).", "melt, quench and vibrations of the glass with PET-MAD, on its energy's gradient, 6 runs (119 atoms): 4,510 to 4,880 s each on 4 vCPUs (Intel Xeon).", "r²SCAN relaxation of the glass in our DFT code, 6 runs (119 atoms): 80 to 255 s each on 16 vCPUs (AMD EPYC).", "levels of the glass in our DFT code, once with HSE06 and twice with dielectric-dependent PBE0, 6 runs (119 atoms): 183 to 265 s each on 16 vCPUs (AMD EPYC)."]}